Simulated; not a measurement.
{"formula": "YIn3S6", "space_group": "P2_1/m", "property": "point defect", "of": {"defect": "Y vacancy"}, "method": {"name": "HSE06 supercell at one k-point, with the atoms held where r²SCAN left them after a search in PBEsol, and corrected for its size", "program": "VASP 6.6.1, with our DFT code for the band gap and the permittivities, and pydefect 0.10.1 for the correction"}, "notes": ["Charges from +1 to −3 were calculated, in a supercell of 60 atoms whose images lie 10.8 Å apart. There, at one mean-value k-point, away from Γ, VASP relaxed 37 defect structures with PBEsol, and then, with r²SCAN, the best at each charge that the defect held. A relaxation stops, often at its first step in the second functional, once it is predicted to gain under 4 meV more in the first or 8 meV in the second, and that gain is counted. One that runs out of steps may have up to 50 meV left. The size correction (after Kumagai and Oba) uses a static permittivity of 17 to 22 by axis.", "At a charge of −1 or above, the vacancy's holes can bond the anions around it in many ways. So further starting structures brought those anions together, or moved one towards the empty site. The most promising new structures, if any, were also relaxed in r²SCAN, and count where it finds them clearly lower. A still lower one isn't ruled out.", "Only the nearest neighbours are listed, so longer bonds may be left out.", "The remaining notes are on the crystal's structure and ground state.", "The gap in r²SCAN is typically 20 to 30% too narrow, by our tests."], "caution": "Some of these results are doubtful; see the notes after them.", "values": {"host_band_gap_eV": 1.98, "stable_charges": null, "transition_levels": [{"charges": "+1/-1", "above_valence_band_eV": null, "below_conduction_band_eV": null}, {"charges": "-1/-3", "above_valence_band_eV": 1.37, "below_conduction_band_eV": 0.6}]}, "structure": {"cell": {"a": 10.85, "b": 3.852, "c": 11.221, "beta": 111.95}, "sites": [["Y", "2e", 0.2019, 0.25, 0.051], ["In", "2e", 0.334, 0.25, 0.4387], ["In", "2e", 0.5962, 0.25, 0.1692], ["In", "2e", 0.9824, 0.25, 0.7048], ["S", "2e", 0.1049, 0.25, 0.4515], ["S", "2e", 0.2396, 0.25, 0.7976], ["S", "2e", 0.5616, 0.25, 0.3961], ["S", "2e", 0.5895, 0.25, 0.9283], ["S", "2e", 0.7606, 0.25, 0.7449], ["S", "2e", 0.9631, 0.25, 0.101]], "relaxed_in": "r²SCAN", "starting_structure": "a calculated one from the Alexandria database"}, "ground_state": {"method": "r²SCAN", "program": "our DFT code", "energy_above_hull_meV_per_atom": 34, "magnetic_order": "none"}, "notes_on_the_results": {"notes": ["VASP then ran HSE06 on five of the defect's structures and on the perfect cell, with the atoms held. Those are the states that were stable in r²SCAN or might become so, and the hybrid hasn't tested any other charge. The valence-band top is the perfect cell's highest level, moved by r²SCAN's step from its k-point to the true top, and the gap of 2.0 eV is HSE06's by our DFT code.", "As the Fermi level rises through the gap, the defect's charge seems to go from +1 to −1, then −3. (+1/−1) isn't settled: at a charge of 0, its hole might trap itself in so polar a crystal, and no distortion that would trap it was calculated. Whatever that state's energy, the charges +1 and −1 cross 0.95 eV above the valence-band top and 1.03 eV below the conduction-band bottom, so the acceptor level is at least that deep. The charge of +1 may not be stable at all, since the state at a charge of 0 may lie lower. (−1/−3) lies 1.37 eV above the valence-band top and 0.60 eV below the conduction-band bottom. It takes more than one electron at once (negative U), and there the charge −2 lies 0.57 eV higher.", "Counting from the valence-band top, the study from r²SCAN's energies, in the same gap, has (+1/−1) unsettled at 0.89 eV; (−1/−3) at 1.31 eV.", "At a charge of −3, its 8 nearest S (at first 2.75 to 3.02 Å away) move by up to 0.5 Å outwards. At a charge of −1, its 8 nearest S (at first 2.75 to 3.02 Å away) move by up to 0.5 Å outwards and 0.5 Å inwards, and two S have formed a bond of 2.10 Å. At a charge of +1, one In atom nearby moves 1.1 Å away from the site, and then has 4 S at 2.43 to 2.54 Å, while one other In atom moves 0.6 Å, and 4 atoms have between them formed 2 S–S bonds of 2.08 Å."], "on_the_method": {"known_error": "This sort of defect wasn't checked systematically, but donors' levels deeper than 0.1 eV were 0.3 eV from measured ones on average, and anion vacancies' 0.5 eV."}}, "run_times": {"this_property": ["Our DFT code, r²SCAN single point (20 atoms, 24 k-points): 14 s on 4 vCPUs (Intel Xeon 6975P-C).", "Our DFT code, HSE06 single point with band energies (20 atoms, 30 k-points, bands at 3 k-points): 3.9 min on 16 vCPUs (AMD EPYC).", "Our DFT code, r²SCAN single point with band energies (20 atoms, 48 k-points, bands at 4 k-points): 21 s on 4 vCPUs (Intel Xeon).", "Our DFT code, r²SCAN DFPT Γ-point phonons, permittivity and Born charges with their ground state (20 atoms, 40 k-points, further k-points of its own for the field's response): 5.2 min on 4 vCPUs (AMD EPYC).", "pydefect, finite-size charge corrections, 49 runs: 2 to 3 s each on 4 vCPUs, summing to 1.8 min.", "Its runs, timed or not, include those on the perfect crystal, and the semilocal search for the defect's structures."]}}